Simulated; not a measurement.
{"property": "core-level binding energies and their shifts (XPS)", "surface": "hydroxylated α-Al₂O₃(0001), with 15.3 bridging OH per nm²", "species": "What this step leaves on the surface.", "step": "Co-reactant's ligand exchange, on hydroxylated α-Al₂O₃(0001), with 15.3 bridging OH per nm²: first SiMe₂(NMe₂)₂ binds at O–H and loses NMe₂ as HNMe₂; and in this step H₂O replaces the grafted group's NMe₂ with OH, releasing HNMe₂", "equation": "O–SiMe₂(NMe₂)* + H₂O → O–SiMe₂(OH)* + HNMe₂", "notation": "A star marks what is bound to the surface. The atoms before a grafted atom count the surface's hydrogens that its ligands have taken, and it may be bonded to more. Me is methyl and NMe₂ is dimethylamido.", "molecules": ["SiMe₂(NMe₂)₂, bis(dimethylamino)dimethylsilane", "H₂O, water", "HNMe₂, dimethylamine"], "structure_from": "r²SCAN+rVV10 in our DFT code relaxed it, after a search with a learned potential. In that functional the step's energy is -0.56 eV, where a negative one is downhill. That doesn't show that the step occurs, and the product may have lower forms.", "series": ["Core levels after a step on several surfaces: first SiMe₂(NMe₂)₂ binds at X–H and loses NMe₂ as HNMe₂; and in this step H₂O replaces the grafted group's NMe₂ with OH, releasing HNMe₂, changing the surface", "Core levels after a step on hydroxylated α-Al₂O₃(0001), with 15.3 bridging OH per nm²: first a precursor of Si binds at O–H and loses NMe₂ as HNMe₂; and in this step H₂O replaces the grafted group's NMe₂ with OH, releasing HNMe₂, changing the rest of the precursor"], "slab": "The slab was cut from the bulk crystal, with 4 Al–O₃–Al layers, of which the lowest is held. Each outer Al was replaced by three H. Its back is bare and relaxed. Here its cell has 49 Al, 85 O, 27 H, Si and 2 C in all, on 1.37 nm², which makes 0.73 of the added species per nm².", "definition": "A binding energy is the energy that takes one electron out of that atom's core shell, with the other electrons relaxed and the nuclei held, as in the main line of an X-ray photoelectron spectrum (XPS). It counts from the clean face's vacuum level, with the substrate's own lines held where they are on the clean face, as spectra are aligned in practice. A measured spectrum counts from the sample's Fermi level, and so lies several eV lower, so it's the distances between the lines here, the substrate's included, that compare with one. A shift is this line less the other, so that a positive one is a higher binding energy. Its initial-state part is the change in the depth of the shell's Kohn–Sham level without a hole, and its final-state part is the rest, which is negative where the hole is better screened. Satellites, multiplets and vibrations are left out.", "method": "Plane-wave PAW DFT in VASP 6.6.1, in r²SCAN, HSE06 and PBEsol, all on that one structure, with a cutoff of 450 eV, real-space projectors, Gaussian smearing of 0.05 eV, the Γ point, and the Coulomb kernel cut off across the vacuum. The PAW files are Al_GW, O, H, Si_GW and C. Each energy is the difference of two self-consistent total energies, with and without the hole (ΔSCF). The hole is spherical and has no spin, and the rest of the core is frozen. The runs have no spin. The electron leaves the slab. Our own classical correction turns the thin slab, with a hole in every cell, into a thick solid with one hole. It treats the hole as a charge in a layered dielectric (after Komsa and Pasquarello, Phys. Rev. Lett. 110, 095505, 2013), whose permittivity is the slab's own answer to a field in r²SCAN. With a hole the bands' fillings are held, with few or no empty bands, so VASP's warnings of too few bands and of their order are expected. The energy is minimised until a step gains under 3 meV, or for at most 16 steps (twice, if those still gain over 30), in PBEsol from the ground state's orbitals, and then in each other functional from the last one's. That aims at the state which grows out of the ground state, though where the hole pulls an empty level down, electrons can drift into it. Charges are Bader's, from critic2, and count the hole's own. They're only a rough guide to a shift, since a hole makes its atom's basin swell, and the border between two atoms of one element moves easily. So a species' gain of Bader electrons overstates what the hole draws from the slab, most of all where its atom is bonded to the surface. A bond here is a distance within about 0.4 Å of the sum of two covalent radii. For H that is 0.3 Å, so a line's fragment may be named without an H that bridges to the surface.", "scale": "The calculation gives only differences, so each functional is made to match one measured line of each element, which no shift depends on: Si 2p3/2 at 107.1 eV in SiH4 gas (our estimate from the 107.3 eV that Ozaki et al., 2016 give for Si 2p, which we take for the doublet's centre); O 1s at 539.9 eV in H2O gas (as given by Ozaki et al., 2016); C 1s at 290.84 eV in CH4 gas (as given by Wang and Chong, 2025); Al 2p3/2 at 72.7 eV from the Fermi level in aluminium (as given by Preobrajenski et al., 2021), with HSE06 made to match r²SCAN on AlCl3 gas instead. ", "known_errors": "Our lab check was on OH, water and small molecules on oxides, half of them on TiO₂. r²SCAN missed 14 measured shifts between two lines of one element in one sample by 0.30 eV on average, or 11% of their mean size (HSE06 by 0.31 eV and PBEsol by 0.29 eV), and by 1.1 at most, and had the right sign in 14 of the 14 of 0.2 eV or more. It missed 4 distances between lines of unlike elements by 0.34 eV on average, or 0.16% (HSE06 by 0.26 eV and PBEsol by 0.53 eV), and by 0.5 at most. That met our own marks. It had no case like this one, with such a species on this sort of substrate, so these values' errors may be larger. The scale of Al is set in a metallic crystal, and carries over to other materials less well. On such scales r²SCAN's binding energies of gases were off from measurements by -0.1 to +0.1 eV for Sn, -1.2 to -0.3 eV for Ti, -1.1 to -0.3 eV for Cr, +0.3 to +0.4 eV for Fe and +0.2 to +0.9 eV for Co (at most 0.3%), and no other element was tested. A distance between such a line and another element's has that error too, and shifts between like compounds should be surer. On the molecules by which we chose the PAW files, r²SCAN's shifts differed on average from those of all-electron PySCF, whose whole core relaxes, by 0.18 eV for Si (7%; 6 molecules; 0.11 eV in the final-state part alone), 0.03 eV for O (2%; 8 molecules; 0.05 eV in the final-state part alone), 0.05 eV for C (1%; 10 molecules; 0.03 eV in the final-state part alone) and 0.15 eV for Al (6%; 6 molecules; 0.09 eV in the final-state part alone). In tests on a few insulators and semiconductors, a line moved by 0.03 eV on average and 0.16 at most with the holes twice as far apart, at the same coverage (21 holes, in PBEsol); by 0.03 eV on average and 0.10 at most with a thicker slab (9 holes, in PBEsol); by 0.01 eV on average and 0.08 at most with a finer k-mesh (15 holes, in PBEsol); by 0.03 eV on average and 0.13 at most with a cutoff of 600 eV and exact projectors (9 holes, in r²SCAN). Between our thin slabs of one compound, the distance of the substrate's own lines from each other varies by up to about 0.4 eV (0.7 in SrTiO₃). No shift of a surface species from a free molecule was checked against measurements, and such a one also has the error of the face's vacuum level. The lines are for this coverage, and include the field of the species in the other cells. In three PBEsol tests outside metals, a quarter of the coverage moved a line by 0.14 to 0.37 eV, or 14 to 27% of the species' change to the vacuum level. A line also depends on its structure: bonds 0.02 Å shorter moved one molecule's Hf 4f by 0.22 eV.", "substrate": {"about": "Its own lines are of a hole on one atom near the clean slab's middle, which is only 4 Å under its outermost atoms, moved by their initial-state shifts to the mean of that element's atoms there.", "binding_energy_eV": {"Al 2p3/2": {"r²SCAN": 77.52, "HSE06": 77.42, "PBEsol": 77.28}, "O 1s": {"r²SCAN": 534.24, "HSE06": 534.16, "PBEsol": 534.34}}, "standard_deviation_of_those_atoms'_levels_in_r²SCAN_eV": {"Al": 0.13, "O": 0.04}, "electronic_permittivity_in_the_slab's_middle_in_r²SCAN": 3.2, "change_of_the_vacuum_level_from_the_clean_face's_in_r²SCAN_eV": 0.42}, "lines": [{"line": "Si 2p3/2", "atom": "Si1", "which_is": "Si in C2H7OSi, bonded to O and 2 C, and to O of the surface", "atoms_like_it_with_itself": 1, "bond_lengths_ang": {"O": [1.66], "C": [1.86, 1.87], "surface O": [1.65]}, "height_over_the_clean_face's_outermost_heavy_atom_ang": 1.8, "binding_energy_eV": {"r²SCAN": 105.44, "HSE06": 105.46, "PBEsol": 105.36}, "shifts": [{"from": "free SiMe2(NMe2)2's Si bonded to 2 N and 2 C", "eV": {"r²SCAN": -0.5, "HSE06": -0.51, "PBEsol": -0.54}, "initial-state_part_in_r²SCAN_eV": 0.05, "final-state_part_in_r²SCAN_eV": -0.55}], "in_r²SCAN": {"bader_charge_without_and_with_the_hole_e": [3.0, 2.63], "species'_gain_of_bader_electrons_with_the_hole": 0.27, "correction_for_the_hole's_images_already_included_eV": 2.45}}, {"line": "O 1s", "atom": "O2", "which_is": "O in C2H7OSi, bonded to H and Si", "atoms_like_it_with_itself": 1, "bond_lengths_ang": {"H": [0.98], "Si": [1.66]}, "hydrogen_bonds": ["accepted from O, 1.80 Å from the H", "donated to O, 1.83 Å from the H"], "height_over_the_clean_face's_outermost_heavy_atom_ang": 2.2, "binding_energy_eV": {"r²SCAN": 536.11, "HSE06": 536.06, "PBEsol": 536.11}, "shifts": [{"from": "the substrate's own line", "eV": {"r²SCAN": 1.87, "HSE06": 1.9, "PBEsol": 1.77}, "initial-state_part_in_r²SCAN_eV": 1.02, "final-state_part_in_r²SCAN_eV": 0.85}, {"from": "free H2O's O bonded to 2 H", "eV": {"r²SCAN": -3.79, "HSE06": -3.84, "PBEsol": -3.79}, "initial-state_part_in_r²SCAN_eV": -1.29, "final-state_part_in_r²SCAN_eV": -2.5}], "in_r²SCAN": {"bader_charge_without_and_with_the_hole_e": [-1.47, -0.86], "species'_gain_of_bader_electrons_with_the_hole": 0.16, "correction_for_the_hole's_images_already_included_eV": 2.45}}, {"line": "C 1s", "atom": "C3", "which_is": "C in C2H7OSi, bonded to 3 H and Si", "atoms_like_it_with_itself": 2, "bond_lengths_ang": {"H": [1.09, 1.09, 1.09], "Si": [1.86]}, "height_over_the_clean_face's_outermost_heavy_atom_ang": 2.7, "binding_energy_eV": {"r²SCAN": 288.44, "HSE06": 288.46, "PBEsol": 288.48}, "shifts": [{"from": "free SiMe2(NMe2)2's C bonded to 3 H and Si", "eV": {"r²SCAN": -1.14, "HSE06": -1.14, "PBEsol": -1.16}, "initial-state_part_in_r²SCAN_eV": -0.42, "final-state_part_in_r²SCAN_eV": -0.72}], "in_r²SCAN": {"bader_charge_without_and_with_the_hole_e": [-0.73, -1.39], "species'_gain_of_bader_electrons_with_the_hole": 0.11, "range_of_the_like_atoms'_initial-state_shifts_from_this_one_eV": [0.0, 0.06], "correction_for_the_hole's_images_already_included_eV": 2.54}}, {"line": "O 1s", "atom": "O4", "which_is": "surface O bonded to 2 Al, and to Si of the species", "atoms_like_it_with_itself": 1, "bond_lengths_ang": {"Al": [1.84, 2.05], "species Si": [1.65]}, "hydrogen_bonds": ["accepted from O, 2.26 Å from the H"], "height_over_the_clean_face's_outermost_heavy_atom_ang": 0.2, "binding_energy_eV": {"r²SCAN": 535.0, "HSE06": 534.92, "PBEsol": 535.07}, "shifts": [{"from": "the substrate's own line", "eV": {"r²SCAN": 0.76, "HSE06": 0.77, "PBEsol": 0.73}, "initial-state_part_in_r²SCAN_eV": 0.47, "final-state_part_in_r²SCAN_eV": 0.29}], "in_r²SCAN": {"bader_charge_without_and_with_the_hole_e": [-1.64, -0.94], "correction_for_the_hole's_images_already_included_eV": 2.29}}], "agreement_of_the_functionals": {"shifts_whose_sign_they_agree_on": 5, "shifts_whose_sign_they_disagree_on": 0, "their_mean_span": "0.06 eV, or 4% of the shifts' mean size"}, "clean_face's_top_atoms'_binding_energies_in_r²SCAN_eV": ["O bonded to H and 2 Al, 0.0 Å deep: 535.89", "O bonded to 4 Al, 2.2 Å deep: 534.48"], "structure": {"about": "In Å, with z along the outward normal. The atoms with lines are numbered, and the rest of the species and the slab's nearest atoms follow.", "cell_ang": [[12.576, 0.0, 0.0], [-6.288, 10.891, 0.0], [0.0, 0.0, 21.0]], "atoms": ["Si1 0.00 0.00 0.00", "O2 0.11 -1.60 0.43", "C3 -1.55 0.60 0.84", "O4 -0.02 0.07 -1.65", "C 1.43 0.89 0.83", "H 2.36 0.32 0.77", "H 1.58 1.90 0.45", "H 1.19 0.96 1.90", "H -1.59 1.69 0.91", "H -1.52 0.23 1.87", "H -2.46 0.23 0.38", "H 0.80 -2.00 -0.14", "H -0.88 -2.23 -0.94", "O 1.55 -2.00 -1.80", "Al 1.02 1.17 -2.69", "H 2.79 0.88 -1.00", "Al 0.14 -1.45 -3.01", "H -1.82 2.54 -0.97", "H -2.27 0.24 -1.83", "H 2.30 -1.37 -1.81", "O -2.99 -0.41 -1.83", "H -4.24 1.34 -0.99", "O -1.04 -2.40 -1.88", "O 0.62 2.71 -1.81", "O 1.29 -0.29 -3.93", "H 1.37 3.32 -1.80", "O 2.60 0.70 -1.91", "O -0.36 1.62 -3.95", "O -1.94 2.25 -1.87", "H 3.85 2.86 -1.00", "O -1.44 -0.98 -3.95", "H 1.18 -4.92 -0.99", "O 0.80 -4.62 -1.82", "Al 1.93 -3.52 -2.73", "O 3.48 3.16 -1.83", "H -5.37 -0.60 -0.97"]}, "run_times": ["the ground state of a slab in VASP, in PBEsol and then r²SCAN and then HSE06, with its answer to a field (164 atoms): 1,370 s on 16 vCPUs (AMD EPYC).", "a core hole of a slab in VASP, in PBEsol and then r²SCAN and then HSE06, 4 runs (164 atoms): 803 to 1,060 s each on 16 vCPUs (AMD EPYC, Intel Xeon)."]}